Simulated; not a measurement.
{"material": "amorphous Si₀.₇Lu₀.₃O₁.₈₅ on 4H-SiC", "family": "amorphous insulators on GaN and silicon carbide", "design": {"channel": "4H-SiC", "host": "Si", "guest": "Lu", "share": 0.3, "nitrogen": 0}, "what": "one periodic stack of amorphous Si₀.₇Lu₀.₃O₁.₈₅ and 4H-SiC(0001), with two interfaces", "formula": "Lu10C120H24O75Si144", "method": "Quenched from the melt with the learned potential PET-MAD, and partly relaxed in r²SCAN with the channel's inner planes held. The barriers use this stack's line-up, HSE06 edges for the channel, and dielectric-dependent PBE0 edges for the vibrating glass. The channel is two mirrored halves, whose backs are capped with hydrogen and face each other across a gap.", "check_against_measurements": {"summary": "Barriers for holes were compared with 18 photoemission values from three groups, mostly of simple oxides on GaN. A change of insulator within one group's values was 0.63 eV off, against 1.03 eV for predicting no change, but among the metal oxides alone it was hardly better than predicting no change. Barriers for electrons failed the same check (1.6 eV off, no better than no change), and oxynitrides, the interface's own dipole and the other properties are unchecked.", "properties": {"barrier for holes": {"bar": "missed, with an error in a change of 0.63 eV, where 0.5 was allowed and predicting no change gives 1.03", "least_change_taken_as_resolved": "0.65 eV"}}, "failed": {"barrier for electrons": "an error in a change of 1.63 eV, against a bar of 0.50 and 1.60 for predicting no change"}}, "known_limit": "Against 12 measured cases on GaN and SiC, ten of this method's conduction edges were within about 0.8 eV, as often high as low. MgO's was about 3 eV too low, and that of an oxide of Al and Ti 1.5 eV too high. So a change in the barrier for electrons between insulators was no better than predicting none.", "caveats": ["By our own rule, a cell is partly crystallised if its cations' strongest Bragg peak is over half a perfect crystal's. Glassy ones have 0.15 to 0.4 of it, and some lie between.", "The hybrid's gaps of these glasses can miss those of real films by about 2 eV either way. Silica's is 9.9 eV against a measured 8.9 (Afanas'ev and Stesmans, 2000), and MgO's barriers on GaN are 2.3 eV for holes and 0.1 for electrons, against a measured 1.2 and 2.8 (Supardan and colleagues, 2019)."], "against_photoemission": "This very pair wasn't compared. In the check's SiO₂ on 4H-SiC, the insulator's conduction edge over the channel's valence edge is 0.13 eV above one group's measured value, and the barrier for holes is 0.88 eV above one group's measured value. This design may miss by another amount.", "quench_ps": 13.8, "partly_crystallised": false, "strongest_bragg_peak_of_the_cations": 0.305, "barriers_ev": {"electrons": 1.77, "holes": 3.027}, "r2scan_gap_at_one_k_point_ev": 2.686, "largest_force_left_ev_angstrom": 0.103, "structure_from_learned_potential": {"lattice_angstrom": [[9.228, 5.328, 0.0], [-9.228, 5.328, 0.0], [0.0, 0.0, 45.386]], "sites_fractional": [["Si", 0.0009, 0.4962, 0.6042], ["Si", 0.1729, 0.8366, 0.6047], ["Si", 0.9993, 0.0025, 0.6051], ["Si", 0.1687, 0.3327, 0.6019], ["Si", 0.3347, 0.6627, 0.6048], ["Si", 0.3367, 0.1657, 0.6038], ["Si", 0.5004, 0.5066, 0.6042], ["Si", 0.6739, 0.8385, 0.6037], ["Si", 0.5044, 0.001, 0.6017], ["Si", 0.6738, 0.3358, 0.6056], ["Si", 0.8297, 0.6653, 0.6036], ["Si", 0.8372, 0.1688, 0.6025], ["C", 0.1683, 0.6665, 0.5919], ["C", 0.3359, 0.0002, 0.5886], ["C", 0.1686, 0.1635, 0.5903], ["C", 0.3347, 0.5004, 0.5888], ["C", 0.5025, 0.8316, 0.5907], ["C", 0.5045, 0.3372, 0.5924], ["C", 0.6675, 0.6693, 0.5894], ["C", 0.8368, 0.0019, 0.589], ["C", 0.6694, 0.1696, 0.5897], ["C", 0.8362, 0.5012, 0.5904], ["C", 0.0018, 0.8342, 0.5922], ["C", 0.0026, 0.335, 0.5885], ["Si", 0.1669, 0.6664, 0.549], ["Si", 0.3333, 0.9999, 0.5478], ["Si", 0.1665, 0.1653, 0.5484], ["Si", 0.3337, 0.5004, 0.548], ["Si", 0.5004, 0.8325, 0.5486], ["Si", 0.501, 0.3341, 0.5492], ["Si", 0.6665, 0.6672, 0.5482], ["Si", 0.8341, 0.0002, 0.548], ["Si", 0.6671, 0.1678, 0.5482], ["Si", 0.8336, 0.4998, 0.5486], ["Si", 0.0004, 0.8338, 0.5491], ["Si", 0.0003, 0.3339, 0.5478], ["C", 0.1667, 0.5, 0.5346], ["C", 0.3333, 0.8333, 0.5346], ["C", 0.1667, 1.0, 0.5346], ["C", 0.3333, 0.3333, 0.5346], ["C", 0.5, 0.6667, 0.5346], ["C", 0.5, 0.1667, 0.5346], ["C", 0.6667, 0.5, 0.5346], ["C", 0.8333, 0.8333, 0.5346], ["C", 0.6667, 1.0, 0.5346], ["C", 0.8333, 0.3333, 0.5346], ["C", 0.0, 0.6667, 0.5346], ["C", 0.0, 0.1667, 0.5346], ["Si", 0.1667, 0.5, 0.4928], ["Si", 0.3333, 0.8333, 0.4928], ["Si", 0.1667, 1.0, 0.4928], ["Si", 0.3333, 0.3333, 0.4928], ["Si", 0.5, 0.6667, 0.4928], ["Si", 0.5, 0.1667, 0.4928], ["Si", 0.6667, 0.5, 0.4928], ["Si", 0.8333, 0.8333, 0.4928], ["Si", 0.6667, 1.0, 0.4928], ["Si", 0.8333, 0.3333, 0.4928], ["Si", 0.0, 0.6667, 0.4928], ["Si", 0.0, 0.1667, 0.4928], ["C", 0.1667, 0.6667, 0.479], ["C", 0.3333, 0.0, 0.479], ["C", 0.1667, 0.1667, 0.479], ["C", 0.3333, 0.5, 0.479], ["C", 0.5, 0.8333, 0.479], ["C", 0.5, 0.3333, 0.479], ["C", 0.6667, 0.6667, 0.479], ["C", 0.8333, 0.0, 0.479], ["C", 0.6667, 0.1667, 0.479], ["C", 0.8333, 0.5, 0.479], ["C", 0.0, 0.8333, 0.479], ["C", 0.0, 0.3333, 0.479], ["Si", 0.1667, 0.6667, 0.4374], ["Si", 0.3333, 0.0, 0.4374], ["Si", 0.1667, 0.1667, 0.4374], ["Si", 0.3333, 0.5, 0.4374], ["Si", 0.5, 0.8333, 0.4374], ["Si", 0.5, 0.3333, 0.4374], ["Si", 0.6667, 0.6667, 0.4374], ["Si", 0.8333, 0.0, 0.4374], ["Si", 0.6667, 0.1667, 0.4374], ["Si", 0.8333, 0.5, 0.4374], ["Si", 0.0, 0.8333, 0.4374], ["Si", 0.0, 0.3333, 0.4374], ["C", 1.0, 0.5, 0.4236], ["C", 0.1667, 0.8333, 0.4236], ["C", 0.0, 0.0, 0.4236], ["C", 0.1667, 0.3333, 0.4236], ["C", 0.3333, 0.6667, 0.4236], ["C", 0.3333, 0.1667, 0.4236], ["C", 0.5, 0.5, 0.4236], ["C", 0.6667, 0.8333, 0.4236], ["C", 0.5, 1.0, 0.4236], ["C", 0.6667, 0.3333, 0.4236], ["C", 0.8333, 0.6667, 0.4236], ["C", 0.8333, 0.1667, 0.4236], ["Si", 1.0, 0.5, 0.3819], ["Si", 0.1667, 0.8333, 0.3819], ["Si", 0.0, 0.0, 0.3819], ["Si", 0.1667, 0.3333, 0.3819], ["Si", 0.3333, 0.6667, 0.3819], ["Si", 0.3333, 0.1667, 0.3819], ["Si", 0.5, 0.5, 0.3819], ["Si", 0.6667, 0.8333, 0.3819], ["Si", 0.5, 1.0, 0.3819], ["Si", 0.6667, 0.3333, 0.3819], ["Si", 0.8333, 0.6667, 0.3819], ["Si", 0.8333, 0.1667, 0.3819], ["C", 0.1667, 0.6667, 0.368], ["C", 0.3333, 0.0, 0.368], ["C", 0.1667, 0.1667, 0.368], ["C", 0.3333, 0.5, 0.368], ["C", 0.5, 0.8333, 0.368], ["C", 0.5, 0.3333, 0.368], ["C", 0.6667, 0.6667, 0.368], ["C", 0.8333, 0.0, 0.368], ["C", 0.6667, 0.1667, 0.368], ["C", 0.8333, 0.5, 0.368], ["C", 0.0, 0.8333, 0.368], ["C", 0.0, 0.3333, 0.368], ["H", 0.1667, 0.6667, 0.3444], ["H", 0.3333, 0.0, 0.3444], ["H", 0.1667, 0.1667, 0.3444], ["H", 0.3333, 0.5, 0.3444], ["H", 0.5, 0.8333, 0.3444], ["H", 0.5, 0.3333, 0.3444], ["H", 0.6667, 0.6667, 0.3444], ["H", 0.8333, 0.0, 0.3444], ["H", 0.6667, 0.1667, 0.3444], ["H", 0.8333, 0.5, 0.3444], ["H", 0.0, 0.8333, 0.3444], ["H", 0.0, 0.3333, 0.3444], ["Si", 0.0024, 0.5051, 0.0002], ["Si", 0.161, 0.8382, 0.003], ["Si", 0.998, 0.0028, 0.9987], ["Si", 0.1658, 0.3333, 0.0006], ["Si", 0.3297, 0.6726, 0.0029], ["Si", 0.3304, 0.1693, 0.002], ["Si", 0.4915, 0.5041, 0.9977], ["Si", 0.6638, 0.8435, 0.9969], ["Si", 0.4909, 0.0013, 0.0028], ["Si", 0.663, 0.3319, 0.9984], ["Si", 0.8291, 0.6698, 0.998], ["Si", 0.8317, 0.1758, 0.9982], ["C", 0.163, 0.6711, 0.0154], ["C", 0.3284, 0.0036, 0.0168], ["C", 0.1638, 0.1679, 0.0144], ["C", 0.3296, 0.5029, 0.0142], ["C", 0.4994, 0.8375, 0.014], ["C", 0.4993, 0.3398, 0.0122], ["C", 0.6606, 0.6715, 0.011], ["C", 0.8308, 0.0063, 0.0119], ["C", 0.6631, 0.1678, 0.0138], ["C", 0.8311, 0.501, 0.0119], ["C", 0.9932, 0.8346, 0.0143], ["C", 0.9998, 0.3366, 0.0133], ["Si", 0.1656, 0.667, 0.0564], ["Si", 0.3325, 0.0007, 0.057], ["Si", 0.1657, 0.1663, 0.0557], ["Si", 0.3331, 0.5001, 0.0557], ["Si", 0.5011, 0.8341, 0.0558], ["Si", 0.5005, 0.3352, 0.0549], ["Si", 0.6654, 0.6679, 0.0542], ["Si", 0.8326, 0.0009, 0.0545], ["Si", 0.6666, 0.1671, 0.0554], ["Si", 0.8329, 0.5002, 0.0546], ["Si", 0.9983, 0.8335, 0.0555], ["Si", 0.9997, 0.3334, 0.0553], ["C", 0.1667, 0.5, 0.0692], ["C", 0.3333, 0.8333, 0.0692], ["C", 0.1667, 1.0, 0.0692], ["C", 0.3333, 0.3333, 0.0692], ["C", 0.5, 0.6667, 0.0692], ["C", 0.5, 0.1667, 0.0692], ["C", 0.6667, 0.5, 0.0692], ["C", 0.8333, 0.8333, 0.0692], ["C", 0.6667, 1.0, 0.0692], ["C", 0.8333, 0.3333, 0.0692], ["C", 0.0, 0.6667, 0.0692], ["C", 0.0, 0.1667, 0.0692], ["Si", 0.1667, 0.5, 0.111], ["Si", 0.3333, 0.8333, 0.111], ["Si", 0.1667, 1.0, 0.111], ["Si", 0.3333, 0.3333, 0.111], ["Si", 0.5, 0.6667, 0.111], ["Si", 0.5, 0.1667, 0.111], ["Si", 0.6667, 0.5, 0.111], ["Si", 0.8333, 0.8333, 0.111], ["Si", 0.6667, 1.0, 0.111], ["Si", 0.8333, 0.3333, 0.111], ["Si", 0.0, 0.6667, 0.111], ["Si", 0.0, 0.1667, 0.111], ["C", 0.1667, 0.6667, 0.1248], ["C", 0.3333, 0.0, 0.1248], ["C", 0.1667, 0.1667, 0.1248], ["C", 0.3333, 0.5, 0.1248], ["C", 0.5, 0.8333, 0.1248], ["C", 0.5, 0.3333, 0.1248], ["C", 0.6667, 0.6667, 0.1248], ["C", 0.8333, 0.0, 0.1248], ["C", 0.6667, 0.1667, 0.1248], ["C", 0.8333, 0.5, 0.1248], ["C", 0.0, 0.8333, 0.1248], ["C", 0.0, 0.3333, 0.1248], ["Si", 0.1667, 0.6667, 0.1664], ["Si", 0.3333, 0.0, 0.1664], ["Si", 0.1667, 0.1667, 0.1664], ["Si", 0.3333, 0.5, 0.1664], ["Si", 0.5, 0.8333, 0.1664], ["Si", 0.5, 0.3333, 0.1664], ["Si", 0.6667, 0.6667, 0.1664], ["Si", 0.8333, 0.0, 0.1664], ["Si", 0.6667, 0.1667, 0.1664], ["Si", 0.8333, 0.5, 0.1664], ["Si", 0.0, 0.8333, 0.1664], ["Si", 0.0, 0.3333, 0.1664], ["C", 1.0, 0.5, 0.1802], ["C", 0.1667, 0.8333, 0.1802], ["C", 0.0, 0.0, 0.1802], ["C", 0.1667, 0.3333, 0.1802], ["C", 0.3333, 0.6667, 0.1802], ["C", 0.3333, 0.1667, 0.1802], ["C", 0.5, 0.5, 0.1802], ["C", 0.6667, 0.8333, 0.1802], ["C", 0.5, 1.0, 0.1802], ["C", 0.6667, 0.3333, 0.1802], ["C", 0.8333, 0.6667, 0.1802], ["C", 0.8333, 0.1667, 0.1802], ["Si", 1.0, 0.5, 0.2219], ["Si", 0.1667, 0.8333, 0.2219], ["Si", 0.0, 0.0, 0.2219], ["Si", 0.1667, 0.3333, 0.2219], ["Si", 0.3333, 0.6667, 0.2219], ["Si", 0.3333, 0.1667, 0.2219], ["Si", 0.5, 0.5, 0.2219], ["Si", 0.6667, 0.8333, 0.2219], ["Si", 0.5, 1.0, 0.2219], ["Si", 0.6667, 0.3333, 0.2219], ["Si", 0.8333, 0.6667, 0.2219], ["Si", 0.8333, 0.1667, 0.2219], ["C", 0.1667, 0.6667, 0.2358], ["C", 0.3333, 0.0, 0.2358], ["C", 0.1667, 0.1667, 0.2358], ["C", 0.3333, 0.5, 0.2358], ["C", 0.5, 0.8333, 0.2358], ["C", 0.5, 0.3333, 0.2358], ["C", 0.6667, 0.6667, 0.2358], ["C", 0.8333, 0.0, 0.2358], ["C", 0.6667, 0.1667, 0.2358], ["C", 0.8333, 0.5, 0.2358], ["C", 0.0, 0.8333, 0.2358], ["C", 0.0, 0.3333, 0.2358], ["H", 0.1667, 0.6667, 0.2594], ["H", 0.3333, 0.0, 0.2594], ["H", 0.1667, 0.1667, 0.2594], ["H", 0.3333, 0.5, 0.2594], ["H", 0.5, 0.8333, 0.2594], ["H", 0.5, 0.3333, 0.2594], ["H", 0.6667, 0.6667, 0.2594], ["H", 0.8333, 0.0, 0.2594], ["H", 0.6667, 0.1667, 0.2594], ["H", 0.8333, 0.5, 0.2594], ["H", 0.0, 0.8333, 0.2594], ["H", 0.0, 0.3333, 0.2594], ["O", 0.4437, 0.2643, 0.7755], ["O", 0.6187, 0.0723, 0.9274], ["O", 0.8336, 0.8049, 0.685], ["Si", 0.8316, 0.9259, 0.6629], ["O", 0.2479, 0.8252, 0.8718], ["O", 0.3722, 0.5449, 0.8048], ["O", 0.076, 0.1036, 0.7659], ["O", 0.3339, 0.3486, 0.912], ["O", 0.6953, 0.8532, 0.6399], ["O", 0.9456, 0.6316, 0.7599], ["Si", 0.1928, 0.8455, 0.9025], ["Si", 0.7738, 0.635, 0.6744], ["O", 0.3344, 0.6471, 0.6408], ["O", 0.868, 0.5581, 0.6825], ["Si", 0.4612, 0.6238, 0.8346], ["O", 0.7546, 0.386, 0.8416], ["Lu", 0.4147, 0.8672, 0.7603], ["Si", 0.8467, 0.4212, 0.6633], ["O", 0.3442, 0.1437, 0.6398], ["O", 0.4177, 0.6545, 0.7521], ["O", 0.1394, 0.8386, 0.7905], ["O", 0.8575, 0.3156, 0.6877], ["Lu", 0.6199, 0.2476, 0.8726], ["O", 0.0324, 0.5181, 0.9639], ["Si", 0.0679, 0.2362, 0.7513], ["Si", 0.8022, 0.6383, 0.7705], ["O", 0.9763, 0.9403, 0.8611], ["O", 0.1989, 0.0965, 0.8246], ["O", 0.6256, 0.5507, 0.6918], ["Si", 0.6317, 0.9277, 0.9266], ["O", 0.1768, 0.7013, 0.92], ["O", 0.4946, 0.7993, 0.91], ["Si", 0.2955, 0.3323, 0.7071], ["O", 0.9308, 0.6644, 0.8547], ["O", 0.4511, 0.2975, 0.8674], ["Si", 0.5238, 0.3557, 0.7477], ["O", 0.6675, 0.5124, 0.7514], ["O", 0.0305, 0.8236, 0.9044], ["Si", 0.5171, 0.9357, 0.827], ["O", 0.8045, 0.6567, 0.6389], ["Lu", 0.3196, 0.679, 0.8847], ["O", 0.9305, 0.0792, 0.8259], ["Si", 0.8578, 0.5416, 0.8289], ["O", 0.7648, 0.3256, 0.9095], ["Si", 0.7278, 0.2376, 0.9397], ["O", 0.2919, 0.1794, 0.7022], ["Si", 0.3197, 0.0027, 0.9543], ["O", 0.2121, 0.6511, 0.7752], ["O", 0.7012, 0.3487, 0.642], ["Si", 0.387, 0.1076, 0.7137], ["O", 0.6524, 0.9323, 0.8112], ["O", 0.1242, 0.272, 0.7166], ["Lu", 0.8591, 0.8423, 0.9341], ["O", 0.5843, 0.0362, 0.8559], ["O", 0.4188, 0.4143, 0.7321], ["Si", 0.9224, 0.7791, 0.8752], ["O", 0.7763, 0.9682, 0.9078], ["O", 0.5037, 0.7173, 0.687], ["O", 0.9878, 0.4747, 0.6409], ["O", 0.3994, 0.0195, 0.6862], ["O", 0.825, 0.6766, 0.9629], ["Si", 0.3323, 0.3388, 0.8757], ["Lu", 0.2517, 0.0624, 0.7843], ["Si", 0.073, 0.6724, 0.7849], ["O", 0.1611, 0.2332, 0.8661], ["O", 0.1674, 0.3892, 0.7677], ["O", 0.4208, 0.757, 0.8403], ["O", 0.7723, 0.7404, 0.8896], ["O", 0.1799, 0.3294, 0.9646], ["O", 0.4303, 0.965, 0.8016], ["O", 0.1679, 0.3258, 0.6367], ["Lu", 0.7408, 0.1244, 0.716], ["O", 0.454, 0.9891, 0.9676], ["Lu", 0.8224, 0.986, 0.7812], ["O", 0.8411, 0.0442, 0.6872], ["Lu", 0.7482, 0.912, 0.8594], ["O", 0.4947, 0.0022, 0.6376], ["O", 0.7868, 0.7793, 0.7624], ["Si", 0.3563, 0.0047, 0.6516], ["O", 0.4579, 0.4966, 0.9613], ["O", 0.8426, 0.1707, 0.6375], ["O", 0.9801, 0.0042, 0.642], ["O", 0.3208, 0.6812, 0.9672], ["Lu", 0.5987, 0.6836, 0.7241], ["Si", 0.0752, 0.0976, 0.8427], ["O", 0.8328, 0.2058, 0.9624], ["O", 0.3302, 0.9954, 0.7408], ["Si", 0.1819, 0.6007, 0.9459], ["Si", 0.2926, 0.5512, 0.7749], ["O", 0.4984, 0.5333, 0.6397], ["O", 0.8956, 0.1841, 0.7508], ["O", 0.0002, 0.557, 0.8117], ["O", 0.9974, 0.0012, 0.9635], ["O", 0.627, 0.9437, 0.7438], ["O", 0.6647, 0.8645, 0.9595], ["O", 0.6295, 0.7, 0.8388], ["O", 0.2052, 0.8615, 0.6409], ["O", 0.3693, 0.509, 0.8626], ["Si", 0.4214, 0.5933, 0.663], ["Si", 0.3096, 0.4182, 0.941], ["O", 0.239, 0.5122, 0.9248], ["O", 0.1748, 0.8582, 0.9669], ["O", 0.3091, 0.4449, 0.6824], ["O", 0.3292, 0.1508, 0.9659], ["O", 0.5469, 0.2473, 0.7237], ["Lu", 0.011, 0.259, 0.6677], ["O", 0.6584, 0.3082, 0.9626], ["O", 0.3061, 0.9936, 0.9191], ["O", 0.7813, 0.5988, 0.8051]]}, "structure_after_r2scan": {"lattice_angstrom": [[9.228, 5.328, 0.0], [-9.228, 5.328, 0.0], [0.0, 0.0, 45.386]], "sites_fractional": [["Si", 0.0016, 0.4941, 0.604], ["Si", 0.1719, 0.8336, 0.6042], ["Si", 0.0002, 0.0003, 0.6045], ["Si", 0.1697, 0.3315, 0.6016], ["Si", 0.3349, 0.6596, 0.6051], ["Si", 0.3366, 0.1635, 0.6042], ["Si", 0.501, 0.5035, 0.604], ["Si", 0.6744, 0.8363, 0.604], ["Si", 0.5042, 0.9992, 0.602], ["Si", 0.6747, 0.3343, 0.6057], ["Si", 0.8309, 0.6634, 0.6034], ["Si", 0.8382, 0.1667, 0.6026], ["C", 0.1689, 0.6644, 0.5919], ["C", 0.336, 0.9986, 0.5887], ["C", 0.1693, 0.1623, 0.5902], ["C", 0.3358, 0.4988, 0.5887], ["C", 0.5027, 0.83, 0.5912], ["C", 0.5046, 0.3345, 0.5926], ["C", 0.6682, 0.6674, 0.5896], ["C", 0.8368, 0.9998, 0.589], ["C", 0.6699, 0.1676, 0.59], ["C", 0.8369, 0.4997, 0.5904], ["C", 0.0019, 0.8321, 0.5918], ["C", 0.0031, 0.3331, 0.5884], ["Si", 0.1671, 0.6659, 0.549], ["Si", 0.3333, 0.9998, 0.5479], ["Si", 0.1668, 0.1651, 0.5485], ["Si", 0.3339, 0.5003, 0.548], ["Si", 0.5004, 0.832, 0.5488], ["Si", 0.501, 0.3335, 0.5493], ["Si", 0.6666, 0.667, 0.5483], ["Si", 0.834, 0.9998, 0.5481], ["Si", 0.6673, 0.1674, 0.5485], ["Si", 0.8337, 0.4995, 0.5486], ["Si", 0.0004, 0.8334, 0.549], ["Si", 0.0004, 0.3335, 0.5478], ["C", 0.1667, 0.5, 0.5346], ["C", 0.3333, 0.8333, 0.5346], ["C", 0.1667, 1.0, 0.5346], ["C", 0.3333, 0.3333, 0.5346], ["C", 0.5, 0.6667, 0.5346], ["C", 0.5, 0.1667, 0.5346], ["C", 0.6667, 0.5, 0.5346], ["C", 0.8333, 0.8333, 0.5346], ["C", 0.6667, 1.0, 0.5346], ["C", 0.8333, 0.3333, 0.5346], ["C", 0.0, 0.6667, 0.5346], ["C", 0.0, 0.1667, 0.5346], ["Si", 0.1667, 0.5, 0.4928], ["Si", 0.3333, 0.8333, 0.4928], ["Si", 0.1667, 1.0, 0.4928], ["Si", 0.3333, 0.3333, 0.4928], ["Si", 0.5, 0.6667, 0.4928], ["Si", 0.5, 0.1667, 0.4928], ["Si", 0.6667, 0.5, 0.4928], ["Si", 0.8333, 0.8333, 0.4928], ["Si", 0.6667, 1.0, 0.4928], ["Si", 0.8333, 0.3333, 0.4928], ["Si", 0.0, 0.6667, 0.4928], ["Si", 0.0, 0.1667, 0.4928], ["C", 0.1667, 0.6667, 0.479], ["C", 0.3333, 0.0, 0.479], ["C", 0.1667, 0.1667, 0.479], ["C", 0.3333, 0.5, 0.479], ["C", 0.5, 0.8333, 0.479], ["C", 0.5, 0.3333, 0.479], ["C", 0.6667, 0.6667, 0.479], ["C", 0.8333, 0.0, 0.479], ["C", 0.6667, 0.1667, 0.479], ["C", 0.8333, 0.5, 0.479], ["C", 0.0, 0.8333, 0.479], ["C", 0.0, 0.3333, 0.479], ["Si", 0.1667, 0.6667, 0.4374], ["Si", 0.3333, 0.0, 0.4374], ["Si", 0.1667, 0.1667, 0.4374], ["Si", 0.3333, 0.5, 0.4374], ["Si", 0.5, 0.8333, 0.4374], ["Si", 0.5, 0.3333, 0.4374], ["Si", 0.6667, 0.6667, 0.4374], ["Si", 0.8333, 0.0, 0.4374], ["Si", 0.6667, 0.1667, 0.4374], ["Si", 0.8333, 0.5, 0.4374], ["Si", 0.0, 0.8333, 0.4374], ["Si", 0.0, 0.3333, 0.4374], ["C", 1.0, 0.5, 0.4236], ["C", 0.1667, 0.8333, 0.4236], ["C", 0.0, 0.0, 0.4236], ["C", 0.1667, 0.3333, 0.4236], ["C", 0.3333, 0.6667, 0.4236], ["C", 0.3333, 0.1667, 0.4236], ["C", 0.5, 0.5, 0.4236], ["C", 0.6667, 0.8333, 0.4236], ["C", 0.5, 1.0, 0.4236], ["C", 0.6667, 0.3333, 0.4236], ["C", 0.8333, 0.6667, 0.4236], ["C", 0.8333, 0.1667, 0.4236], ["Si", 1.0, 0.5, 0.3819], ["Si", 0.1667, 0.8333, 0.3819], ["Si", 0.0, 0.0, 0.3819], ["Si", 0.1667, 0.3333, 0.3819], ["Si", 0.3333, 0.6667, 0.3819], ["Si", 0.3333, 0.1667, 0.3819], ["Si", 0.5, 0.5, 0.3819], ["Si", 0.6667, 0.8333, 0.3819], ["Si", 0.5, 1.0, 0.3819], ["Si", 0.6667, 0.3333, 0.3819], ["Si", 0.8333, 0.6667, 0.3819], ["Si", 0.8333, 0.1667, 0.3819], ["C", 0.1667, 0.6667, 0.368], ["C", 0.3333, 0.0, 0.368], ["C", 0.1667, 0.1667, 0.368], ["C", 0.3333, 0.5, 0.368], ["C", 0.5, 0.8333, 0.368], ["C", 0.5, 0.3333, 0.368], ["C", 0.6667, 0.6667, 0.368], ["C", 0.8333, 0.0, 0.368], ["C", 0.6667, 0.1667, 0.368], ["C", 0.8333, 0.5, 0.368], ["C", 0.0, 0.8333, 0.368], ["C", 0.0, 0.3333, 0.368], ["H", 0.1667, 0.6667, 0.3444], ["H", 0.3333, 0.0, 0.3444], ["H", 0.1667, 0.1667, 0.3444], ["H", 0.3333, 0.5, 0.3444], ["H", 0.5, 0.8333, 0.3444], ["H", 0.5, 0.3333, 0.3444], ["H", 0.6667, 0.6667, 0.3444], ["H", 0.8333, 0.0, 0.3444], ["H", 0.6667, 0.1667, 0.3444], ["H", 0.8333, 0.5, 0.3444], ["H", 0.0, 0.8333, 0.3444], ["H", 0.0, 0.3333, 0.3444], ["Si", 0.0031, 0.5025, 0.9999], ["Si", 0.1614, 0.8353, 0.0029], ["Si", 0.9983, 0.0004, 0.9989], ["Si", 0.1652, 0.3304, 0.0008], ["Si", 0.3306, 0.67, 0.0029], ["Si", 0.3299, 0.1666, 0.0019], ["Si", 0.4911, 0.5, 0.9977], ["Si", 0.664, 0.8399, 0.9974], ["Si", 0.4916, 0.9992, 0.0029], ["Si", 0.6628, 0.3286, 0.9983], ["Si", 0.8292, 0.6663, 0.9982], ["Si", 0.8311, 0.1721, 0.9986], ["C", 0.1635, 0.6688, 0.0152], ["C", 0.3285, 0.0012, 0.0167], ["C", 0.1639, 0.1657, 0.0145], ["C", 0.3296, 0.5006, 0.0142], ["C", 0.4996, 0.8353, 0.014], ["C", 0.4993, 0.3367, 0.0122], ["C", 0.6606, 0.6683, 0.011], ["C", 0.831, 0.0036, 0.012], ["C", 0.6631, 0.1655, 0.014], ["C", 0.8314, 0.4982, 0.0117], ["C", 0.9937, 0.832, 0.0142], ["C", 0.9993, 0.334, 0.0132], ["Si", 0.1655, 0.6667, 0.0562], ["Si", 0.3323, 0.0003, 0.0569], ["Si", 0.1658, 0.1659, 0.0557], ["Si", 0.333, 0.4997, 0.0556], ["Si", 0.501, 0.8338, 0.0557], ["Si", 0.5005, 0.3345, 0.0548], ["Si", 0.6652, 0.6671, 0.0542], ["Si", 0.8326, 0.0005, 0.0545], ["Si", 0.6664, 0.1665, 0.0554], ["Si", 0.8331, 0.4996, 0.0545], ["Si", 0.9985, 0.833, 0.0554], ["Si", 0.9997, 0.3331, 0.0552], ["C", 0.1667, 0.5, 0.0692], ["C", 0.3333, 0.8333, 0.0692], ["C", 0.1667, 1.0, 0.0692], ["C", 0.3333, 0.3333, 0.0692], ["C", 0.5, 0.6667, 0.0692], ["C", 0.5, 0.1667, 0.0692], ["C", 0.6667, 0.5, 0.0692], ["C", 0.8333, 0.8333, 0.0692], ["C", 0.6667, 1.0, 0.0692], ["C", 0.8333, 0.3333, 0.0692], ["C", 0.0, 0.6667, 0.0692], ["C", 0.0, 0.1667, 0.0692], ["Si", 0.1667, 0.5, 0.111], ["Si", 0.3333, 0.8333, 0.111], ["Si", 0.1667, 1.0, 0.111], ["Si", 0.3333, 0.3333, 0.111], ["Si", 0.5, 0.6667, 0.111], ["Si", 0.5, 0.1667, 0.111], ["Si", 0.6667, 0.5, 0.111], ["Si", 0.8333, 0.8333, 0.111], ["Si", 0.6667, 1.0, 0.111], ["Si", 0.8333, 0.3333, 0.111], ["Si", 0.0, 0.6667, 0.111], ["Si", 0.0, 0.1667, 0.111], ["C", 0.1667, 0.6667, 0.1248], ["C", 0.3333, 0.0, 0.1248], ["C", 0.1667, 0.1667, 0.1248], ["C", 0.3333, 0.5, 0.1248], ["C", 0.5, 0.8333, 0.1248], ["C", 0.5, 0.3333, 0.1248], ["C", 0.6667, 0.6667, 0.1248], ["C", 0.8333, 0.0, 0.1248], ["C", 0.6667, 0.1667, 0.1248], ["C", 0.8333, 0.5, 0.1248], ["C", 0.0, 0.8333, 0.1248], ["C", 0.0, 0.3333, 0.1248], ["Si", 0.1667, 0.6667, 0.1664], ["Si", 0.3333, 0.0, 0.1664], ["Si", 0.1667, 0.1667, 0.1664], ["Si", 0.3333, 0.5, 0.1664], ["Si", 0.5, 0.8333, 0.1664], ["Si", 0.5, 0.3333, 0.1664], ["Si", 0.6667, 0.6667, 0.1664], ["Si", 0.8333, 0.0, 0.1664], ["Si", 0.6667, 0.1667, 0.1664], ["Si", 0.8333, 0.5, 0.1664], ["Si", 0.0, 0.8333, 0.1664], ["Si", 0.0, 0.3333, 0.1664], ["C", 1.0, 0.5, 0.1802], ["C", 0.1667, 0.8333, 0.1802], ["C", 0.0, 0.0, 0.1802], ["C", 0.1667, 0.3333, 0.1802], ["C", 0.3333, 0.6667, 0.1802], ["C", 0.3333, 0.1667, 0.1802], ["C", 0.5, 0.5, 0.1802], ["C", 0.6667, 0.8333, 0.1802], ["C", 0.5, 1.0, 0.1802], ["C", 0.6667, 0.3333, 0.1802], ["C", 0.8333, 0.6667, 0.1802], ["C", 0.8333, 0.1667, 0.1802], ["Si", 1.0, 0.5, 0.2219], ["Si", 0.1667, 0.8333, 0.2219], ["Si", 0.0, 0.0, 0.2219], ["Si", 0.1667, 0.3333, 0.2219], ["Si", 0.3333, 0.6667, 0.2219], ["Si", 0.3333, 0.1667, 0.2219], ["Si", 0.5, 0.5, 0.2219], ["Si", 0.6667, 0.8333, 0.2219], ["Si", 0.5, 1.0, 0.2219], ["Si", 0.6667, 0.3333, 0.2219], ["Si", 0.8333, 0.6667, 0.2219], ["Si", 0.8333, 0.1667, 0.2219], ["C", 0.1667, 0.6667, 0.2358], ["C", 0.3333, 0.0, 0.2358], ["C", 0.1667, 0.1667, 0.2358], ["C", 0.3333, 0.5, 0.2358], ["C", 0.5, 0.8333, 0.2358], ["C", 0.5, 0.3333, 0.2358], ["C", 0.6667, 0.6667, 0.2358], ["C", 0.8333, 0.0, 0.2358], ["C", 0.6667, 0.1667, 0.2358], ["C", 0.8333, 0.5, 0.2358], ["C", 0.0, 0.8333, 0.2358], ["C", 0.0, 0.3333, 0.2358], ["H", 0.1667, 0.6667, 0.2594], ["H", 0.3333, 0.0, 0.2594], ["H", 0.1667, 0.1667, 0.2594], ["H", 0.3333, 0.5, 0.2594], ["H", 0.5, 0.8333, 0.2594], ["H", 0.5, 0.3333, 0.2594], ["H", 0.6667, 0.6667, 0.2594], ["H", 0.8333, 0.0, 0.2594], ["H", 0.6667, 0.1667, 0.2594], ["H", 0.8333, 0.5, 0.2594], ["H", 0.0, 0.8333, 0.2594], ["H", 0.0, 0.3333, 0.2594], ["O", 0.443, 0.239, 0.7747], ["O", 0.62, 0.0626, 0.9265], ["O", 0.8394, 0.802, 0.6847], ["Si", 0.8369, 0.9225, 0.6625], ["O", 0.2655, 0.8244, 0.8719], ["O", 0.3793, 0.5249, 0.8051], ["O", 0.0681, 0.081, 0.7661], ["O", 0.3262, 0.3323, 0.9124], ["O", 0.6979, 0.8505, 0.6403], ["O", 0.9553, 0.6086, 0.7615], ["Si", 0.2038, 0.8421, 0.902], ["Si", 0.7833, 0.6329, 0.6742], ["O", 0.3327, 0.6369, 0.6411], ["O", 0.8806, 0.5591, 0.6819], ["Si", 0.464, 0.6074, 0.8347], ["O", 0.7521, 0.3631, 0.8428], ["Lu", 0.4457, 0.854, 0.763], ["Si", 0.8501, 0.4173, 0.6631], ["O", 0.341, 0.1385, 0.6404], ["O", 0.4186, 0.6356, 0.7526], ["O", 0.1202, 0.8126, 0.7962], ["O", 0.8587, 0.3102, 0.6877], ["Lu", 0.6159, 0.2209, 0.8732], ["O", 0.0362, 0.5146, 0.9635], ["Si", 0.0685, 0.2197, 0.7523], ["Si", 0.8079, 0.6115, 0.7708], ["O", 0.9823, 0.9226, 0.8595], ["O", 0.1942, 0.0992, 0.822], ["O", 0.6372, 0.5448, 0.6921], ["Si", 0.6399, 0.9213, 0.9271], ["O", 0.1875, 0.6982, 0.9196], ["O", 0.5126, 0.7933, 0.9079], ["Si", 0.2995, 0.3147, 0.7083], ["O", 0.9286, 0.6411, 0.8562], ["O", 0.4439, 0.2715, 0.8689], ["Si", 0.5285, 0.3329, 0.7475], ["O", 0.6796, 0.4795, 0.752], ["O", 0.0397, 0.8156, 0.9037], ["Si", 0.5099, 0.9114, 0.8256], ["O", 0.8082, 0.6547, 0.6388], ["Lu", 0.3277, 0.6684, 0.885], ["O", 0.9137, 0.0547, 0.827], ["Si", 0.8584, 0.5188, 0.8301], ["O", 0.7625, 0.3151, 0.9095], ["Si", 0.7253, 0.2288, 0.9399], ["O", 0.2892, 0.1569, 0.7062], ["Si", 0.3214, 0.0002, 0.9544], ["O", 0.2238, 0.6427, 0.7791], ["O", 0.7039, 0.3473, 0.6423], ["Si", 0.3839, 0.0806, 0.7155], ["O", 0.6111, 0.8957, 0.8], ["O", 0.1302, 0.2618, 0.7181], ["Lu", 0.8706, 0.837, 0.9344], ["O", 0.6042, 0.0103, 0.8532], ["O", 0.4303, 0.3999, 0.732], ["Si", 0.9275, 0.765, 0.8749], ["O", 0.7893, 0.9665, 0.9096], ["O", 0.496, 0.6968, 0.6876], ["O", 0.9897, 0.4707, 0.6406], ["O", 0.3831, 0.9952, 0.6865], ["O", 0.8261, 0.6703, 0.963], ["Si", 0.3273, 0.3185, 0.8762], ["Lu", 0.2602, 0.0326, 0.7867], ["Si", 0.077, 0.6531, 0.7879], ["O", 0.155, 0.2145, 0.8666], ["O", 0.1673, 0.3732, 0.7692], ["O", 0.4157, 0.7358, 0.8396], ["O", 0.7803, 0.7332, 0.8901], ["O", 0.1777, 0.3241, 0.9647], ["O", 0.414, 0.9536, 0.805], ["O", 0.1714, 0.3275, 0.6365], ["Lu", 0.7466, 0.1168, 0.7157], ["O", 0.4573, 0.9894, 0.9675], ["Lu", 0.8212, 0.9594, 0.7786], ["O", 0.8491, 0.0417, 0.6867], ["Lu", 0.7502, 0.8989, 0.8627], ["O", 0.4916, 1.0, 0.638], ["O", 0.7891, 0.7507, 0.7625], ["Si", 0.35, 0.9968, 0.6518], ["O", 0.4565, 0.4879, 0.9613], ["O", 0.8478, 0.1693, 0.6376], ["O", 0.9839, 0.0008, 0.6416], ["O", 0.3243, 0.6786, 0.967], ["Lu", 0.6018, 0.6725, 0.7235], ["Si", 0.068, 0.0831, 0.8418], ["O", 0.8298, 0.198, 0.9626], ["O", 0.3405, 0.9688, 0.7427], ["Si", 0.1865, 0.5959, 0.9458], ["Si", 0.295, 0.5345, 0.776], ["O", 0.4989, 0.5251, 0.6396], ["O", 0.8964, 0.1708, 0.7513], ["O", 0.0011, 0.5307, 0.8138], ["O", 0.9999, 0.9983, 0.9638], ["O", 0.6447, 0.9175, 0.7401], ["O", 0.6645, 0.8578, 0.9599], ["O", 0.6332, 0.6976, 0.8388], ["O", 0.2005, 0.8551, 0.6404], ["O", 0.3742, 0.4918, 0.8629], ["Si", 0.4155, 0.5763, 0.6628], ["Si", 0.3084, 0.4075, 0.9412], ["O", 0.2443, 0.5071, 0.9249], ["O", 0.1769, 0.8548, 0.9666], ["O", 0.3124, 0.4231, 0.6825], ["O", 0.328, 0.147, 0.9657], ["O", 0.5482, 0.2207, 0.7235], ["Lu", 0.0169, 0.2571, 0.6676], ["O", 0.6568, 0.3011, 0.9625], ["O", 0.3121, 0.991, 0.919], ["O", 0.7834, 0.5745, 0.8058]]}, "definitions": "The barrier for holes is the channel's valence edge less the insulator's, and that for electrons is the insulator's conduction edge less the channel's. By our own rule, the glass's valence edge passes over one filled level for every 20 anions, which in oxides usually puts it 0.2 to 0.7 eV under the highest, and with nitrogen can put it further. Its conduction edge passes over up to as many empty levels that are spread over fewer than ten atoms.", "run_times": ["r²SCAN and HSE06 on the channel's crystal (8 atoms): 8 s on 16 vCPUs (Intel Xeon).", "melt, quench and vibrations of the glass with PET-MAD, 6 runs (114 atoms): 1,814 to 2,369 s each on 4 vCPUs (AMD EPYC).", "r²SCAN relaxation of the glass in the DFT code, 6 runs (114 atoms): 344 to 899 s each on 16 vCPUs (Intel Xeon).", "levels of the glass in the DFT code, once with HSE06 and twice with dielectric-dependent PBE0, 6 runs (114 atoms): 477 to 920 s each on 16 vCPUs (Intel Xeon).", "melt and quench of the insulator on the channel with PET-MAD, 10 runs (277 atoms): 853 to 2,072 s each on 16 vCPUs (AMD EPYC, Intel Xeon).", "r²SCAN relaxation of the stack in the DFT code, 10 runs (373 atoms): 200 to 571 s each on 16 vCPUs (Intel Xeon)."]}